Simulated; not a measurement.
{"formula": "CuP3O9", "space_group": "Cc", "property": "magnetic ordering temperature, exchange couplings and magnons", "method": {"name": "r²SCAN fit to collinear orders' energies, with a classical Monte Carlo", "program": "The DFT code and UppASD 6.0.2", "known_error": "Our tests had too few crystals with such spins to give its error."}, "notes": ["These values belong to the calculated collinear order, which may well not be the real one, and another order would have others.", "The couplings are from the energies of collinear orders, with the relaxed crystal held. 16 runs were made, in cells of up to 52 atoms. The k-meshes have 16 to 36 points.", "This fit gave KCuF₃ five times its measured temperature, so with spins on Cu its temperatures may be far too high.", "The model leaves out anisotropy, which can hold a collinear order against a small gain.", "The Curie–Weiss temperature is much rougher than an ordering temperature, and can have the wrong sign where couplings compete.", "A coupling's neighbours are the number of such pairs that an atom of its first site has, on average.", "With the same couplings, quantum spins S would have mean-field and Curie–Weiss temperatures (S + 1)/S times as large as these classical ones.", "The remaining notes are on the crystal's structure and ground state.", "r²SCAN can choose the wrong magnetic order, or give one to a crystal that really has none."], "caution": "Some of these results are doubtful; see the notes after them.", "structure": {"cell": {"a": 12.91, "b": 6.388, "c": 9.269, "beta": 126.81}, "sites": [["Cu", "4a", 0, 0.2398, 0], ["P", "4a", 0.1345, 0.1022, 0.8203], ["P", "4a", 0.2435, 0.4534, 0.7368], ["P", "4a", 0.3646, 0.086, 0.6791], ["O", "4a", 0.0211, 0.1115, 0.8257], ["O", "4a", 0.1211, 0.038, 0.1813], ["O", "4a", 0.1546, 0.4017, 0.0852], ["O", "4a", 0.1629, 0.3303, 0.7866], ["O", "4a", 0.2659, 0.0539, 0.01], ["O", "4a", 0.2802, 0.2855, 0.6477], ["O", "4a", 0.3584, 0.4602, 0.4103], ["O", "4a", 0.3975, 0.0235, 0.3444], ["O", "4a", 0.4754, 0.1461, 0.6769]], "relaxed_in": "r²SCAN", "starting_structure": "a calculated one from the Alexandria database"}, "values": {"curie_temperature_K": null, "mean_field_temperature_K": null, "curie_weiss_temperature_K": 26, "model_keeps_the_order": false, "magnon_bandwidth_meV": null, "mean_spins_with_what_they_induce_μB": {"Cu": 2.0}, "chief_couplings": [{"pair": "Cu–Cu", "distance_Å": 5.23, "neighbours": 2, "J_meV": -0.23}, {"pair": "Cu–Cu", "distance_Å": 5.56, "neighbours": 2, "J_meV": 0.57}, {"pair": "Cu–Cu", "distance_Å": 5.7, "neighbours": 2, "J_meV": 2.99}, {"pair": "Cu–Cu", "distance_Å": 6.39, "neighbours": 2, "J_meV": -0.05}, {"pair": "Cu–Cu", "distance_Å": 8.13, "neighbours": 2, "J_meV": 0.14}]}, "ground_state": {"method": "r²SCAN", "program": "dft", "energy_above_hull_meV_per_atom": 20, "magnetic_order": "ferromagnetic", "kind_of_order_is_decided_in_this_method": false}, "notes_on_the_results": {"notes": ["They are fitted to E = −Σ J e·e over pairs of unit vectors, so a positive J favours parallel spins. There are 7 couplings, out to 8.1 Å, which take in those of longer bonds. Of the couplings, 2 are too small to tell from none, and taken as none. The fit has no separate term for one bond within that reach, at 8.13 Å, so its coupling is either missing or taken in by others. The fit misses the energies by 0.01 meV per spin, where those energies span 7.6 meV per spin. One of the orders lies 0.19 meV per spin below the calculated order.", "All of one atom's couplings add up to: Cu +6.85 meV.", "Cooled in UppASD, the model ends in another collinear order, 0.18 meV per spin below this order. That gain is 5.1% of the cooled state's energy. In that state the Cu–Cu pairs at 5.23 Å that are parallel in this order have a mean cosine of −1.00, and the Cu–Cu pairs at 8.13 Å that are parallel in this order have a mean cosine of −1.00.", "In a classical Monte Carlo (UppASD) the cooled state orders at 13 K, against 28 K in mean field. Since that state isn't the collinear order that was calculated, neither of its temperatures is given as a value.", "The remaining notes are on the crystal's structure and ground state.", "The magnetic order is undecided, since the lowest states are too close to rank with confidence.", "The gap depends on the order: in r²SCAN and on the same k-points, another state, with opposed spins and no net moment, has a gap that is 0.15 eV wider.", "Without a U, the gap in r²SCAN of a compound with moments on an open d shell can be several times too narrow."]}, "run_times": {"this_property": ["r²SCAN single point, 16 runs (spin-polarised): from 11 s (26 atoms, 36 k-points) to 38 s (52 atoms, 18 k-points) on 16 vCPUs (AMD EPYC), summing to 6.4 min.", "UppASD, classical Heisenberg Monte Carlo temperature scan with the model's ground state (2 spins and 10 couplings per cell, supercells of some thousands of spins): 36 s on 16 vCPUs (AMD EPYC).", "Together these used 1.9 vCPU-hours."]}}